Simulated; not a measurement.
{"formula": "Cs3Pb2CeSe6", "space_group": "C2/m", "property": "orbital make-up of the electronic states", "method": {"name": "r²SCAN+rVV10, with Löwdin's projections of the states", "program": "our DFT code", "known_error": "In our tests on 61 crystals, our DFT code and VASP agreed within 0.05 eV on a centre and 1 point on a share nine times in ten, but another choice of orbitals often changes a share by 10 to 60% of itself, and typically moves a centre by 0.1 eV, or by 0.3 for an early metal's d and 0.7 for a metal's p."}, "notes": ["Our DFT code projects the states on free atoms' orbitals, made orthogonal by Löwdin's method, and our own script averages over energy, so counts and shares are approximate.", "A shell's centre is the mean energy of the middle 80% of its filled states, over all its element's atoms, and its marks are the means around their 10% and 90% points. Its count includes its share of the bonds, so a formally empty shell has one too.", "Energies are from the Fermi level, and states are counted down to −12 eV, or −17 for Cs 5p, Pb 6s, Pb 6p, Ce 5d and Se 4p. A shell may have gaps between its marks, so its centre is a mean and needn't be a level. Weight in a distant band can pull a mark far out, and the centre too.", "Densities of states are of both spins, and are converged to about 5%, except beside narrow peaks and in dips. Those at the Fermi level are averaged over about 0.1 eV, so beside a steep edge they take in its tail.", "The empty d shell of Cs isn't projected on, though those of Ca, Sr and Ba are. So the other atoms' figures take in part of that weight, and can read up to about a fifth higher than they would beside one of those three.", "The rest of the states lies in shells that aren't named, such as most elements' outer s, or in no orbital, as between the atoms. Most metals' empty p shells aren't projected on, so their neighbours' counts and shares take in part of that weight.", "The d shell of Ce is wide enough to take in part of the neighbours' states, so its weight in the filled states and at the Fermi level can be too high.", "These states are calculated without spin–orbit coupling, which would split Ce 4f, Cs 5p, Pb 6p and Se 4p.", "The remaining notes are on the crystal's structure and ground state.", "r²SCAN leaves the 4f electron of trivalent Ce at the Fermi level, which can make an insulator a metal. A partly filled 4f shell has several states in r²SCAN, and a calculation can end in one that is up to 0.1 eV per atom above the lowest."], "structure": {"cell": {"a": 7.55, "b": 13.059, "c": 8.658, "beta": 106.74}, "sites": [["Cs", "2a", 0, 0, 0], ["Cs", "4g", 0, 0.3256, 0], ["Pb", "4h", 0, 0.1657, 0.5], ["Ce", "2d", 0, 0.5, 0.5], ["Se", "4i", 0.2483, 0, 0.6947], ["Se", "8j", 0.222, 0.3413, 0.6908]], "relaxed_in": "r²SCAN+rVV10", "starting_structure": "a calculated one from the Alexandria database"}, "values": {"filled_shells": {"Cs 5p": {"electrons_per_atom": 6.0, "centre_eV": -8.39, "lower_mark_eV": -8.8, "upper_mark_eV": -8.2}, "Pb 6s": {"electrons_per_atom": 1.9, "centre_eV": -6.85, "lower_mark_eV": -9.2, "upper_mark_eV": -1.5}, "Pb 6p": {"electrons_per_atom": 1.6, "centre_eV": null, "lower_mark_eV": null, "upper_mark_eV": -1.6}, "Ce 5d": {"electrons_per_atom": 2.1, "centre_eV": null, "lower_mark_eV": null, "upper_mark_eV": -0.6}, "Ce 4f": {"electrons_per_atom": 1.0, "centre_eV": -0.75, "lower_mark_eV": -1.4, "upper_mark_eV": -0.1}, "Se 4p": {"electrons_per_atom": 4.7, "centre_eV": -1.46, "lower_mark_eV": -3.2, "upper_mark_eV": -0.6}}, "states_at_the_fermi_level_per_eV_per_atom": 0.56, "mean_states_per_eV_per_atom_in_ranges_from_the_fermi_level": {"−1.5 to 0 eV": 1.02, "−0.3 to 0 eV": 0.51, "0 to 0.3 eV": 0.28, "0 to 1.5 eV": 0.83}, "shares_at_the_fermi_level_percent": {"Se 4p": 65, "Pb 6s": 16, "Ce 4f": 13, "Ce 5d": 3, "Pb 6p": 1, "the rest": 3}, "states_at_the_fermi_level_per_eV_per_atom_of_its_element": {"Pb 6s": 0.53, "Pb 6p": 0.02, "Ce 5d": 0.19, "Ce 4f": 0.85, "Se 4p": 0.72}}, "ground_state": {"method": "r²SCAN+rVV10", "program": "our DFT code", "energy_above_hull_meV_per_atom": 45, "magnetic_order": "none"}, "notes_on_the_results": {"notes": ["Part of Pb 6p lies far down, among the s bands, which pull its lower mark down to −11.7 eV, and can pull its centre too, which comes out at −3.33 eV, so neither is given as a value.", "Part of Ce 5d lies far down, among the s bands, which pull its lower mark down to −11.6 eV, and can pull its centre too, which comes out at −2.88 eV, so neither is given as a value.", "Within 1.5 eV of the Fermi level the density of states, per eV and atom and averaged over about 0.1 eV, is highest (3.20) at +1.15 eV. It stays above half of that from +0.98 to +1.28 eV. Unaveraged, it is under 0.002, as in a gap or a very light band, from about +0.23 to +0.83 eV.", "The remaining notes are on the crystal's structure and ground state.", "The ground state's Fermi level lies about 0.2 eV below a gap of about 0.7 eV, with 1 hole between them for every 12 atoms."]}, "run_times": {"this_property": ["Our DFT code, r²SCAN+rVV10 single point with density of states (12 atoms, 180 k-points, 968-point k-mesh for the density of states): 55 s on 16 vCPUs (AMD EPYC)."]}}